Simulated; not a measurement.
{"formula": "Cu2ZnSnSe4", "space_group": "I-42m", "property": "surface energy and work function", "of": {"face": "(1 0 1)", "termination": "half a plane of Zn, with Se at 0.54 Å beneath it as cut"}, "method": {"name": "r²SCAN on a slab", "program": "dft", "known_error": "In our r²SCAN tests, work functions were 0.2 eV too low on average and up to 0.7 (37 faces of 16 crystals), and five elements' mean surface energies within 21% of measurement; compounds' are untested."}, "notes": ["The surface stress is rough: in our test on one face of a metal, it went from 0.8 to 1.9 N/m with the mesh and the thickness.", "The cut leaves half of one plane on each side, and a face that ends in a whole plane can have very different values.", "The cut breaks 5.5 Cu–Se (2.41 Å) and 5.5 Zn–Se (2.47 Å) bonds per nm², for the two new faces together.", "The slab is bare and stoichiometric. A learned potential (PET-OMat) chose its cut and starting positions, from which r²SCAN relaxed it. A reconstruction may have been missed, and no other thickness was tried.", "The values leave out spin–orbit coupling.", "The remaining notes are on the crystal's structure and ground state.", "r²SCAN puts Cu's and Ag's filled d levels too high, so such a compound's gap is typically 0.6 to 1.1 eV too narrow, and can close."], "caution": "Some of these results are doubtful; see the notes after them.", "structure": {"cell": {"a": 5.69, "c": 11.417}, "sites": [["Cu", "4d", 0, 0.5, 0.25], ["Zn", "2a", 0, 0, 0], ["Sn", "2b", 0, 0, 0.5], ["Se", "8i", 0.2411, 0.2411, 0.1342]], "relaxed_in": "r²SCAN", "starting_structure": "a calculated one from the Materials Project", "slab": {"atoms": 48, "thickness_A": 15.3, "surface_cell": {"a": 5.69, "b": 12.76, "gamma": 90.0}}}, "values": {"surface_energy_J_per_m2": 0.54, "work_function_eV": null, "tensile_surface_stress_averaged_over_directions_N_per_m": -0.3, "outer_atoms_move_out_from_slab_middle_A": {"Zn": -1.46}}, "ground_state": {"method": "r²SCAN", "program": "dft", "energy_above_hull_meV_per_atom": 9, "magnetic_order": "none"}, "notes_on_the_results": {"notes": ["The crystal has next to no gap, but the slab has one of 0.62 eV, and its Fermi level is taken at the middle of that. So its levels are unreliable, and aren't given as values.", "Relaxing forms new Cu–Zn bonds of 2.67 Å.", "It moves Zn atoms by up to 1.5 Å, so the values are of a face that has rearranged, and may no longer end as it was cut.", "Another cut of this face gives 0.51 J/m², as the mean of its two sides."]}, "run_times": {"this_property": ["The learned potential PET-OMat, first guess at the structure, which DFT may not use (8 atoms): 7 s on 4 vCPUs (Intel Xeon).", "The learned potential PET-OMat, screening and relaxations of candidate slabs, 3 runs (at most 112 atoms): from 34 s (1 face) to 4.6 min (13 faces) on 16 vCPUs (AMD EPYC), summing to 6.1 min.", "r²SCAN relaxation in a fixed cell, 4 runs (cell with vacuum): from 43 s (24 atoms, 49 k-points, 5 steps) to 5.5 min (48 atoms, 24 k-points, 7 steps) on 16 vCPUs, summing to 10 min.", "r²SCAN single point, 6 runs: from 57 s (24 atoms, 64 k-points, cell with vacuum) to 3.2 min (48 atoms, 48 k-points, cell with vacuum) on 16 vCPUs, summing to 11 min.", "r²SCAN single point, 2 runs (8 atoms): 1.7 min (1,200 k-points) and 1.9 min (1,088 k-points) on 4 vCPUs (AMD EPYC).", "r²SCAN single point with band energies, 3 runs (cell with vacuum): from 56 s (24 atoms, 100 k-points, bands at 28 k-points) to 4.3 min (48 atoms, 48 k-points, bands at 17 k-points) on 16 vCPUs (AMD EPYC), summing to 8.6 min.", "Together these used 9.7 vCPU-hours.", "These runs were for 4 cuts of its faces together."]}}